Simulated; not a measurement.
{"material": "SnS₂ on SnSe", "family": "stacked monolayers of unlike semiconductors", "design": {"first": "SnSe", "second": "SnS2"}, "what": "The band offsets of one monolayer on another. The barrier for an electron is the second sheet's conduction edge less the first's, and for a hole the first's valence edge less the second's. Where a sheet's two faces are of different elements, the one named last faces the other sheet. A polar sheet's free structure may be given either way up. No sheet's stability was tested. Structures are Cartesian, in Å.", "method": "Each free sheet is relaxed in r²SCAN+rVV10 within its structure type, after a rough relaxation in PBEsol. Its band edges against the vacuum are HSE06's, with r²SCAN's shift by spin–orbit coupling. A slightly strained common cell, relaxed in r²SCAN+rVV10, adds the dipole that joining makes. It stands for a twisted or incommensurate stack, on which the spacing and binding depend. The sheets' mixing of states and screening of each other are left out, as are excitons, and an alloy is one ordered cell. All is in VASP, without spin polarisation.", "check_against_measurements": {"summary": "No barrier for electrons was scored against a measurement in this family. Five between dichalcogenides of Mo, W or Pt were missed by 0.07 eV on average (Baranowski 2017, Li 2021, Catanzaro 2023, Zhao 2024, Zhang 2025). The one that was found for another sheet, from MoS₂ into BN, is converted from two measurements for holes that disagree (Xing 2020, Huberich 2026), and the calculation is 1.3 eV under their mean. The barrier for holes failed its check, mostly through doubtful measurements that it missed by up to 2.8 eV, as from WSe₂ into SnS₂ (Zribi 2019). It was 0.4 to 0.5 eV too small into BN from three dichalcogenides (Ulstrup 2019, Sushko 2020, Magorrian 2022), and 0.4 too large from MoSe₂ into PbI₂ (Xiao 2020). From WS₂ into GaS it is 0.97 eV, against 0.58 for stoichiometric GaS and 0.92 for a sulphur-poor film (Lu 2021). The least change below is a guess from those misses. No binding energy was checked.", "properties": {"barrier for electrons": {"bar": "unchecked", "least_change_taken_as_resolved": "0.6 eV"}}, "failed": {"barrier for holes": "an error in a change of 1.12 eV, against a bar of 0.35 and 1.07 for predicting no change, mostly through three doubtful measurements among nine"}}, "caution": "Some of these results are doubtful; see the notes after them.", "first": {"name": "SnSe", "formula": "SnSe", "structure_type": "puckered, like black phosphorus", "edges_against_the_facing_vacuum_eV": {"r2SCAN": {"valence": -4.606, "conduction": -3.235}, "HSE06": {"valence": -4.74, "conduction": -3.15}, "HSE06_with_spin_orbit_shift": {"valence": -4.735, "conduction": -3.224}}, "edges_in_this_cell's_zone": ["0.56 Å⁻¹ from Γ", "0.63 Å⁻¹ from Γ"], "gap_eV": 1.51, "least_direct_gap_eV": 1.711, "vacuum_rise_from_far_to_facing_side_eV": -0.0, "before_relaxing": {"symbols": ["Sn", "Se", "Sn", "Se"], "cell": [[4.2735, 0.0, 0.0], [0.0, 4.7138, 0.0], [0.0, 0.0, 16.7454]], "positions": [[0.0, 0.188552, 9.7454], [2.13675, 2.168348, 9.7454], [2.13675, 2.545452, 7.0], [0.0, -0.188552, 7.0]]}, "relaxed": {"symbols": ["Sn", "Se", "Sn", "Se"], "cell": [[4.174051, 0.0, 0.0], [0.0, 4.486078, 0.0], [0.0, 0.0, 16.911539]], "positions": [[0.0, 0.180593, 9.911539], [2.087026, 2.062446, 9.670984], [2.087026, 2.423632, 7.0], [0.0, 4.305485, 7.240555]]}}, "second": {"name": "SnS2", "formula": "SnS2", "structure_type": "octahedra, like CdI₂", "edges_against_the_facing_vacuum_eV": {"r2SCAN": {"valence": -7.094, "conduction": -5.125}, "HSE06": {"valence": -7.396, "conduction": -4.936}, "HSE06_with_spin_orbit_shift": {"valence": -7.391, "conduction": -4.934}}, "edges_in_this_cell's_zone": ["0.28 Å⁻¹ from Γ", "M"], "gap_eV": 2.457, "least_direct_gap_eV": 2.74, "vacuum_rise_from_far_to_facing_side_eV": 0.0, "before_relaxing": {"symbols": ["S", "Sn", "S"], "cell": [[3.4892, 0.0, 0.0], [-1.7446, 3.021736, 0.0], [0.0, 0.0, 16.753491]], "positions": [[-0.0, 2.014491, 7.0], [0.0, 0.0, 8.376745], [1.7446, 1.007245, 9.753491]]}, "relaxed": {"symbols": ["S", "Sn", "S"], "cell": [[3.656027, 0.0, 0.0], [-1.828014, 3.166213, 0.0], [0.0, 0.0, 16.933342]], "positions": [[-0.0, 2.110808, 7.0], [-0.0, 0.0, 8.466671], [1.828014, 1.055404, 9.933342]]}}, "alignment": "type II or III, which this method doesn't settle. In the free sheets the conduction edge of SnS₂ is 0.20 eV below the valence edge of SnSe, and with the dipole it is 0.43 eV above", "barriers_from_first_into_second_eV": {"electron": -1.079, "hole": 2.026}, "stack": {"principal_strains": [[0.0031, -0.0171], [0.0181, -0.0031]], "spacing_A": 3.266, "rigid_binding_meV_per_A2": 18.4, "rise_of_second_sheet_by_the_dipole_eV": 0.63, "before_relaxing": {"symbols": ["Sn", "Se", "Sn", "Se", "Sn", "Se", "Sn", "Se", "Sn", "Se", "Sn", "Se", "Sn", "Se", "Sn", "Se", "Sn", "Se", "Sn", "Se", "Sn", "Se", "Sn", "Se", "Sn", "Se", "Sn", "Se", "S", "Sn", "S", "S", "Sn", "S", "S", "Sn", "S", "S", "Sn", "S", "S", "Sn", "S", "S", "Sn", "S", "S", "Sn", "S", "S", "Sn", "S", "S", "Sn", "S", "S", "Sn", "S", "S", "Sn", "S"], "cell": [[9.784887, 0.0, 0.0], [0.955636, 13.207342, 0.0], [0.0, 0.0, 23.723881]], "positions": [[5.17596, 11.244625, 9.911539], [6.042381, 8.566388, 9.670984], [6.369021, 8.414479, 7.0], [8.906323, 9.50977, 7.240555], [9.232963, 9.357861, 9.911539], [10.099385, 6.679625, 9.670984], [0.641138, 6.527716, 7.0], [3.17844, 7.623007, 7.240555], [3.50508, 7.471098, 9.911539], [4.371501, 4.792861, 9.670984], [4.698141, 4.640953, 7.0], [7.235443, 5.736243, 7.240555], [7.562083, 5.584335, 9.911539], [8.428505, 2.906098, 9.670984], [8.755145, 2.75419, 7.0], [1.50756, 3.84948, 7.240555], [1.8342, 3.697572, 9.911539], [2.700621, 1.019335, 9.670984], [3.027261, 0.867427, 7.0], [5.564563, 1.962717, 7.240555], [5.891203, 1.810809, 9.911539], [7.713261, 12.339914, 9.670984], [8.039901, 12.188006, 7.0], [9.621567, 0.075954, 7.240555], [1.118956, 13.131388, 9.911539], [1.985378, 10.453151, 9.670984], [2.312018, 10.301243, 7.0], [4.84932, 11.396533, 7.240555], [7.470348, 8.974895, 16.723881], [8.208165, 10.976007, 15.25721], [6.103624, 10.575785, 13.790539], [8.099256, 5.372893, 16.723881], [8.837072, 7.374005, 15.25721], [6.732531, 6.973783, 13.790539], [8.728163, 1.770891, 16.723881], [9.46598, 3.772002, 15.25721], [7.361438, 3.37178, 13.790539], [3.999084, 10.175563, 16.723881], [4.736901, 12.176674, 15.25721], [2.63236, 11.776452, 13.790539], [4.627991, 6.57356, 16.723881], [5.365808, 8.574672, 15.25721], [3.261267, 8.17445, 13.790539], [5.256898, 2.971558, 16.723881], [5.994715, 4.97267, 15.25721], [3.890174, 4.572448, 13.790539], [6.841441, 12.576898, 16.723881], [6.623622, 1.370667, 15.25721], [4.519081, 0.970445, 13.790539], [1.156726, 7.774228, 16.723881], [1.894543, 9.775339, 15.25721], [9.574889, 9.375118, 13.790539], [1.785633, 4.172226, 16.723881], [2.52345, 6.173337, 15.25721], [10.203796, 5.773115, 13.790539], [2.414541, 0.570223, 16.723881], [3.152357, 2.571335, 15.25721], [1.047816, 2.171113, 13.790539], [10.312706, 11.37623, 16.723881], [0.31, 0.17, 15.25721], [8.945982, 12.97712, 13.790539]]}, "relaxed": {"symbols": ["Sn", "Se", "Sn", "Se", "Sn", "Se", "Sn", "Se", "Sn", "Se", "Sn", "Se", "Sn", "Se", "Sn", "Se", "Sn", "Se", "Sn", "Se", "Sn", "Se", "Sn", "Se", "Sn", "Se", "Sn", "Se", "S", "Sn", "S", "S", "Sn", "S", "S", "Sn", "S", "S", "Sn", "S", "S", "Sn", "S", "S", "Sn", "S", "S", "Sn", "S", "S", "Sn", "S", "S", "Sn", "S", "S", "Sn", "S", "S", "Sn", "S"], "cell": [[9.784887, 0.0, 0.0], [0.955636, 13.207342, 0.0], [0.0, 0.0, 23.140744]], "positions": [[5.142286, 11.236562, 9.956258], [6.049878, 8.578529, 9.730463], [6.347285, 8.404101, 7.034863], [8.918726, 9.525341, 7.175735], [9.179691, 9.355731, 9.885238], [10.114465, 6.707171, 9.697466], [0.61844, 6.520595, 7.014643], [3.192853, 7.635444, 7.193352], [3.473768, 7.442732, 9.891428], [4.416711, 4.789224, 9.672138], [4.685522, 4.625936, 7.0], [7.250925, 5.754353, 7.266184], [7.551827, 5.557917, 9.961755], [8.479733, 2.906077, 9.706761], [8.747515, 2.738481, 7.026009], [1.525354, 3.871174, 7.270769], [1.825484, 3.699591, 9.969163], [2.72401, 1.041767, 9.731844], [3.012879, 0.856334, 7.03889], [5.582071, 1.970108, 7.25584], [5.885703, 1.814555, 9.954627], [7.721474, 12.344986, 9.723688], [8.01929, 12.177847, 7.032117], [9.635178, 0.080926, 7.272151], [1.112715, 13.114657, 9.973547], [1.994861, 10.437514, 9.726182], [2.288747, 10.286878, 7.032813], [4.859473, 11.409829, 7.24587], [7.479058, 8.977093, 16.138421], [8.212457, 10.983214, 14.685141], [6.12634, 10.569604, 13.210927], [8.091175, 5.369905, 16.132416], [8.838697, 7.364125, 14.685808], [6.732933, 6.978066, 13.207579], [8.719007, 1.781504, 16.125767], [9.463679, 3.770358, 14.667421], [7.351316, 3.37177, 13.195527], [4.009574, 10.190265, 16.139705], [4.738365, 12.180856, 14.673534], [2.642886, 11.776706, 13.202028], [4.624528, 6.569883, 16.136286], [5.374425, 8.572499, 14.686383], [3.269442, 8.187083, 13.223331], [5.246411, 2.972007, 16.127995], [5.991951, 4.971767, 14.672103], [3.877213, 4.570229, 13.209761], [6.834939, 12.583085, 16.136468], [6.619978, 1.370524, 14.674105], [4.520702, 0.959025, 13.201677], [1.158245, 7.771932, 16.140744], [1.904955, 9.78542, 14.694059], [9.599249, 9.367906, 13.228162], [1.773595, 4.170208, 16.131895], [2.52, 6.170549, 14.685127], [10.200385, 5.764587, 13.208073], [2.407098, 0.581236, 16.131356], [3.146927, 2.568709, 14.67374], [1.046586, 2.161026, 13.192808], [10.309975, 11.389431, 16.139793], [0.309002, 0.1725, 14.67037], [8.947719, 12.972827, 13.205467]]}}, "notes_on_the_results": {"warnings": ["Whatever its alignment is said to be, the junction has next to no gap, by HSE06's or r²SCAN's edges or at the k-points of the strained stack. Electrons can then cross between the sheets, which the stack's coarse k-mesh counts badly, so the dipole, the barriers and the type of alignment are unreliable."]}, "run_times": ["r²SCAN+rVV10 relaxation of a free sheet in VASP, on 8×8 k-points (4 atoms): 1,652 s on 16 vCPUs (AMD EPYC).", "r²SCAN and HSE06 bands of a free sheet in VASP, on 12×10 k-points (4 atoms): 305 s on 16 vCPUs (AMD EPYC).", "r²SCAN bands of a free sheet with spin–orbit coupling in VASP, on 36×30 k-points (4 atoms): 1,364 s on 16 vCPUs (AMD EPYC).", "r²SCAN+rVV10 relaxation of a free sheet in VASP, on 9×9 k-points (3 atoms): 256 s on 16 vCPUs (AMD EPYC).", "r²SCAN and HSE06 bands of a free sheet in VASP, on 18×18 k-points (3 atoms): 174 s on 16 vCPUs (Intel Xeon).", "r²SCAN bands of a free sheet with spin–orbit coupling in VASP, on 36×36 k-points (3 atoms): 240 s on 16 vCPUs (Intel Xeon).", "r²SCAN+rVV10 search for the stack's spacing in VASP, on 3×2 k-points (61 atoms): 2,695 s on 60 vCPUs (AMD EPYC).", "r²SCAN+rVV10 relaxation of the stack in VASP, on 3×2 k-points, 2 runs (61 atoms): 708 to 1,501 s each on 60 vCPUs (AMD EPYC).", "r²SCAN+rVV10 energy and dipole of the stack in VASP, on 3×2 k-points (61 atoms): 595 s on 60 vCPUs (AMD EPYC).", "r²SCAN+rVV10 energy and dipole of the stack's lower sheet in VASP, on 3×2 k-points (28 atoms): 381 s on 60 vCPUs (AMD EPYC).", "r²SCAN+rVV10 energy and dipole of the stack's upper sheet in VASP, on 3×2 k-points (33 atoms): 217 s on 60 vCPUs (AMD EPYC)."]}